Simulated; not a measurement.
{"formula": "NbCrSi", "space_group": "P-62m", "property": "phonon-limited electrical resistivity", "method": {"name": "An attempt at harmonic phonons and their coupling to the electrons by linear response in r²SCAN, without spin–orbit coupling, and then at the Boltzmann equation, whose result our own script scales to the converged plasma energy", "program": "dft", "known_error": "In our tests it gave 0.35 to 1.6 times the measured resistivities of 37 compounds, and typically 0.85 times."}, "notes": ["The remaining notes are on the crystal's structure and ground state.", "r²SCAN puts the magnetic metals Cr, Fe and Co too low in energy beside many of their compounds, so one that has been made can seem unstable, most of all where that element is among its competing phases.", "r²SCAN can give a metal moments that are too large, or that the real one lacks, and can choose the wrong order."], "caution": "Some of these results are doubtful; see the notes after them.", "structure": {"cell": {"a": 6.467, "c": 3.647}, "sites": [["Nb", "3f", 0.4158, 0, 0], ["Cr", "3g", 0.7553, 0, 0.5], ["Si", "1a", 0, 0, 0], ["Si", "2d", "1/3", "2/3", 0.5]], "relaxed_in": "r²SCAN", "starting_structure": "a calculated one from the Materials Project"}, "values": {"resistivity_300K_microohm_cm": null}, "ground_state": {"method": "r²SCAN", "program": "dft", "energy_above_hull_meV_per_atom": 29, "magnetic_order": "ferromagnetic"}, "notes_on_the_results": {"notes": ["No value is given. The ground state has moments, which a run in PBEsol didn't keep, and this calculation is of the crystal without them.", "The run's numbers follow all the same. They may be far off.", "The DFT code relaxed the crystal again in r²SCAN, where its volume is 5.4% smaller and its cell's proportions change by 13%. Linear response gave its harmonic phonons and their coupling to the electrons, on a mesh that stands for a supercell 13 Å wide. The electrons' smearing of 0.4 eV, with which the phonons were calculated, can hide a weak charge-density wave. For the sums over the Fermi surface, the phonons and their coupling were interpolated onto a much denser mesh.", "By the Boltzmann equation, phonons give a perfect crystal 65.1 μΩ cm at 300 K, as the inverse of its mean conductivity. It is 90.4 in the plane of a and b, and 41.8 along c.", "Carriers, in r²SCAN: a plasma energy of 1.99 eV, 0.51 states per eV per atom at the Fermi level, and a root mean square speed of 0.20 × 10⁶ m/s. The plasma energy is a root mean square over directions. It is 1.63 in the plane of a and b, and 2.56 along c.", "Scattering: λ = 0.20, and λ_tr = 0.22 with each collision counted by how much it turns the current. Half of λ_tr comes from phonons under 24.2 meV. The lifetime, by Drude's formula, is 19.0 fs.", "In μΩ cm, the resistivity is 1207 λ_tr over the square of the plasma energy in eV, times 0.91 for how fully 300 K excites the phonons, and times 1.07 for the rest: the current favours the states that scatter least, and the bands change within kT of the Fermi level. With only the temperature and the phonons' excitation changed, as in Ziman's formula, it rises by 0.394% per K at 300 K, and falls to 6.96 μΩ cm at 77 K, where that formula errs high. Half of the resistivity at 77 K comes from phonons under 18.3 meV.", "The mean free path, weighted by the current, is 4.55 nm. A square wire 8 nm wide along c, the best of three directions at right angles, would have 48.5 μΩ cm, if its walls scatter every electron diffusely. Wires in other directions may differ: in our two tests on cubic metals, they gave up to 7% more in NiAl, and about twice as much in ReO₃.", "By Drude's formula, the resistivity is scaled from the plasma energy on the Fermi surface's mesh to the converged one. The mean free path isn't scaled, and its change with the mesh isn't given. With an eighth of the points on the mesh for the Fermi surface, the resistivity comes out 3% higher, and changes by up to 3% along single directions, and the wire's differs by 2%. The density of states on the mesh for the Fermi surface is 6% below the converged one, so λ is probably about as much too low. The figure that is given for the states at the Fermi level is the converged one, and not the mesh's. The phonons' own mesh wasn't refined.", "The remaining notes are on the crystal's structure and ground state.", "The crystal lies 29 meV per atom above another structure of this formula, one from our own calculations in space group Pnma."]}, "run_times": {"this_property": ["r²SCAN single point, 2 runs (9 atoms): 6 s (112 k-points) and 19 s (960 k-points) on 4 vCPUs (AMD EPYC).", "r²SCAN relaxation, 2 runs (9 atoms): 15 s (396 k-points, 3 steps) and 26 s (360 k-points, 8 steps) on 4 vCPUs (AMD EPYC).", "r²SCAN DFPT electron–phonon coupling with its ground state, Boltzmann resistivity and Eliashberg equations (9 atoms, 432 k-points, 16-point q-mesh, 5,488-point fine k- and q-mesh): 11 min on 60 vCPUs (Intel Xeon).", "Together these used 11 vCPU-hours."]}}